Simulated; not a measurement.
{"formula": "MgBeSi2As4", "space_group": "I-4", "property": "Seebeck coefficient against doping and temperature", "of": {"carriers": "holes"}, "method": {"name": "Boltzmann equation at a constant relaxation time, on HSE06's bands with spin–orbit coupling, as our own script fitted them to its levels and r²SCAN's", "program": "The DFT code and BoltzTraP2 26.3.1", "known_error": "In our only tests with gaps over 1 eV in r²SCAN, on three oxides and TiCoSb, whose gaps reach 2.2 eV, it fell short of all 14 measured coefficients, typically by a third."}, "notes": ["BoltzTraP2 interpolated the bands from 345 k-points that symmetry leaves distinct, and misses further points near the edges by about 1 meV.", "Each mass is that of one parabolic band with as many holes and the same conductivity or Seebeck coefficient.", "The values without an axis are for grains of all orientations side by side.", "While one sign of carrier conducts, the coefficient depends on how the relaxation time changes with energy, and not on its length. The second set of values has scattering in proportion to the density of states, which in doped crystals missed measurements by more, nearly always falling short, and sometimes had the wrong sign.", "Doping only moves the Fermi level in the static crystal's bands, which is crude at 10²¹ per cm³. Phonon drag and polarons are left out, and whether the crystal can be so doped or so heated isn't calculated.", "The remaining notes are on the crystal's structure and ground state.", "The gap in r²SCAN is typically 20 to 30% too narrow, by our tests."], "caution": "Some of these results are doubtful; see the notes after them.", "structure": {"cell": {"a": 5.576, "c": 10.884}, "sites": [["Mg", "2a", 0, 0, 0], ["Be", "2c", 0, 0.5, 0.25], ["Si", "2b", 0, 0, 0.5], ["Si", "2d", 0, 0.5, 0.75], ["As", "8g", 0.2299, 0.2408, 0.3665]], "relaxed_in": "r²SCAN", "starting_structure": "a calculated one from the Open Quantum Materials Database"}, "values": {"net_doping_per_cm3": [1e+18, 1e+19, 1e+20, 1e+21], "seebeck_coefficient_microvolt_per_K": {"300 K": [487, 293, 131, 50], "600 K": [605, 409, 226, 98], "900 K": [681, 483, 292, 138]}, "seebeck_coefficient_with_scattering_by_density_of_states_microvolt_per_K": {"300 K": [415, 224, 71, 15], "600 K": [519, 322, 143, 33], "900 K": [584, 387, 198, 57]}, "seebeck_coefficient_by_axis_microvolt_per_K": {"a": {"300 K": [487, 293, 131, 50], "600 K": [606, 409, 226, 98], "900 K": [681, 484, 293, 137]}, "c": {"300 K": [487, 293, 130, 50], "600 K": [604, 408, 224, 98], "900 K": [680, 483, 292, 139]}}, "conductivity_over_relaxation_time_1e18_per_ohm_m_s": {"300 K": [0.051, 0.5, 4.8, 40], "600 K": [0.046, 0.46, 4.5, 39], "900 K": [0.042, 0.42, 4.1, 37]}, "conductivity_over_relaxation_time_by_axis_1e18_per_ohm_m_s": {"a": {"300 K": [0.05, 0.49, 4.7, 40], "600 K": [0.045, 0.45, 4.4, 38], "900 K": [0.042, 0.41, 4.1, 36]}, "c": {"300 K": [0.053, 0.53, 4.9, 41], "600 K": [0.048, 0.48, 4.6, 40], "900 K": [0.043, 0.43, 4.2, 37]}}, "undoped_seebeck_coefficient_microvolt_per_K": {"900 K": -232}, "undoped_seebeck_coefficient_with_scattering_by_density_of_states_microvolt_per_K": {"900 K": -622}, "undoped_seebeck_coefficient_by_axis_microvolt_per_K": {"a": {"900 K": -293}, "c": {"900 K": -82}}, "undoped_conductivity_over_relaxation_time_1e18_per_ohm_m_s": {"900 K": 0.00019}, "undoped_conductivity_over_relaxation_time_by_axis_1e18_per_ohm_m_s": {"a": {"900 K": 0.0002}, "c": {"900 K": 0.00016}}, "undoped_carriers_of_each_sign_per_cm3": {"900 K": 1800000000000000.0}, "fermi_level_below_the_valence_band_top_eV": {"300 K": [-0.07, -0.01, 0.08, 0.28], "600 K": [-0.22, -0.1, 0.04, 0.26], "900 K": [-0.39, -0.21, -0.02, 0.23]}, "conductivity_mass_in_electron_masses": {"300 K": [0.56, 0.56, 0.59, 0.7], "600 K": [0.61, 0.61, 0.63, 0.73], "900 K": [0.67, 0.67, 0.68, 0.77]}, "seebeck_mass_in_electron_masses": {"300 K": [0.95, 0.96, 1.1, 1.7], "600 K": [1.2, 1.2, 1.3, 1.8], "900 K": [1.4, 1.4, 1.5, 1.8]}, "highest_power_factor_over_relaxation_time_1e10_W_per_m_K2_s": {"300 K": 10, "600 K": 37, "900 K": 69}, "doping_at_that_power_factor_per_cm3": {"300 K": 1e+21, "600 K": 1e+21, "900 K": 1e+21}, "seebeck_coefficient_at_that_power_factor_microvolt_per_K": {"300 K": 50, "600 K": 98, "900 K": 138}, "with_a_coefficient_of_at_least_100_microvolt_per_K": {"highest_power_factor_over_relaxation_time_1e10_W_per_m_K2_s": {"300 K": 8.9, "600 K": 37}, "doping_at_that_power_factor_per_cm3": {"300 K": 2e+20, "600 K": 9e+20}, "seebeck_coefficient_at_that_power_factor_microvolt_per_K": {"300 K": 101, "600 K": 101}}, "gap_of_these_bands_eV": 1.69}, "ground_state": {"method": "r²SCAN", "program": "dft", "energy_above_hull_meV_per_atom": 47, "magnetic_order": "none"}, "notes_on_the_results": {"notes": ["The bands are r²SCAN's, corrected by a fit to HSE06's own levels at 46 k-points. Near the edges the fit misses a point that is left out of it by about 1 meV, on average.", "The bands have a gap of 1.69 eV, against a gap of 1.38 eV in r²SCAN with spin–orbit coupling.", "Within 0.3 eV of their top, the valence bands have maxima at Γ (one valley, shared by 2 bands).", "The undoped values hang on the gap, and the coefficient above all on the assumption that electrons and holes have the same relaxation time. At 900 K they hold only for a perfect crystal, since a real one's defects can outnumber so few carriers. At 900 K the coefficient can be tens of μV/K off, since the sums count no state over 18 kT from the Fermi level. At 300 and 600 K the gap is too wide for the sums to give them.", "The highest power factor is sought among the dopings of 10¹⁷ to 10²¹ per cm³ that give the coefficient the carriers' own sign, and leave the Fermi level within 0.5 eV of the gap. At 300, 600 and 900 K it is still rising at one of those limits. At 300 and 600 K its coefficient is under 100 μV/K in size, so the carriers' own conduction of heat would leave a poor thermoelectric."]}, "run_times": {"this_property": ["r²SCAN+SOC single point with band energies, 4 runs (8 atoms, 4×4×4 k-mesh): from 13 s (bands at 39 k-points) to 33 s (bands at 166 k-points) on 16 vCPUs (AMD EPYC), summing to 92 s.", "r²SCAN+SOC single point with band energies, 2 runs (8 atoms, 4×4×4 k-mesh): 17 s (bands at 3 k-points) and 20 s (bands at 8 k-points) on 4 vCPUs (AMD EPYC).", "Gaussian-process model of a hybrid's correction to the bands, 3 runs: 2 s each on 4 vCPUs (AMD EPYC), summing to 6 s.", "HSE06+SOC single point with band energies, 2 runs (8 atoms, 32 k-points, light settings): 87 s (bands at 17 k-points) and 2.0 min (bands at 21 k-points) on 16 vCPUs (AMD EPYC).", "BoltzTraP2, band interpolation and Boltzmann transport (8 atoms, 14 bands, 345 irreducible k-points): 23 s on 4 vCPUs (AMD EPYC).", "BoltzTraP2, band interpolation and search for valleys (8 atoms, 14 bands, 345 irreducible k-points): 23 s on 4 vCPUs (AMD EPYC).", "Together these used 85 vCPU-minutes."]}}